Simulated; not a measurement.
{"formula": "LaCO", "space_group": "C2/m", "property": "shifts of the vibrations at Γ with pressure", "method": {"name": "harmonic modes at Γ, from force constants by perturbation theory in r²SCAN, in cells with 2% less and more volume, with the shape and atoms relaxed", "program": "The DFT code, with our own scripts for the modes and their slopes", "known_error": "In our tests on 14 insulators without moments, half of 62 measured slopes, all under 10 cm⁻¹ per GPa, were met within 0.4, and nine in ten within 1.1."}, "notes": ["A Grüneisen parameter is −d ln ν/d ln V, and a slope is that times the frequency over the bulk modulus, both at zero pressure and 0 K.", "In our tests, two codes' Grüneisen parameters differed by up to 0.15 for lines above 170 cm⁻¹, and mostly by up to 0.4 for those from 90 to 150, and none under 90 was compared. For a line near 90 cm⁻¹ that pressure softens fast, they were −5.9 and −4.4.", "Polar modes are taken at their transverse frequencies.", "The cell's angles change too, so the axes' changes needn't add up to the volume's.", "The remaining notes are on the crystal's structure and ground state.", "The gap in r²SCAN is typically 20 to 30% too narrow, by our tests."], "structure": {"cell": {"a": 7.087, "b": 4.003, "c": 7.351, "beta": 95.47}, "sites": [["La", "4i", 0.184, 0, 0.2077], ["C", "4i", 0.4594, 0, 0.5718], ["O", "4i", 0.1524, 0, 0.8794]], "relaxed_in": "r²SCAN", "starting_structure": "a calculated one from the Materials Project"}, "values": {"highest_mode_slope_cm-1_per_GPa": null, "highest_mode_gruneisen_parameter": null, "least_gruneisen_parameter_of_modes_from_50_cm-1": null, "modes": [{"frequency_cm-1": 89, "symmetry": "Bg", "allowed_in": "Raman", "gruneisen_parameter": -0.2, "slope_cm-1_per_GPa": -0.2, "kinetic_energy_and_motion": "La 90%"}, {"frequency_cm-1": 102, "symmetry": "Ag", "allowed_in": "Raman", "gruneisen_parameter": 1.7, "slope_cm-1_per_GPa": 1.9, "kinetic_energy_and_motion": "La 97%"}, {"frequency_cm-1": 177, "symmetry": "Ag", "allowed_in": "Raman", "gruneisen_parameter": null, "slope_cm-1_per_GPa": null, "kinetic_energy_and_motion": "La 84%"}, {"frequency_cm-1": 206, "symmetry": "Bg", "allowed_in": "Raman", "gruneisen_parameter": 2.62, "slope_cm-1_per_GPa": 6.1, "kinetic_energy_and_motion": "C 85%; turns C₂ groups"}, {"frequency_cm-1": 224, "symmetry": "Bu", "allowed_in": "infrared", "gruneisen_parameter": 1.96, "slope_cm-1_per_GPa": 5.0, "kinetic_energy_and_motion": "C 81%; shifts C₂ groups"}, {"frequency_cm-1": 225, "symmetry": "Au", "allowed_in": "infrared", "gruneisen_parameter": 2.51, "slope_cm-1_per_GPa": 6.4, "kinetic_energy_and_motion": "C 79%; shifts C₂ groups"}, {"frequency_cm-1": 244, "symmetry": "Bu", "allowed_in": "infrared", "gruneisen_parameter": 2.71, "slope_cm-1_per_GPa": 7.4, "kinetic_energy_and_motion": "C 77%; shifts C₂ groups"}, {"frequency_cm-1": 270, "symmetry": "Ag", "allowed_in": "Raman", "gruneisen_parameter": null, "slope_cm-1_per_GPa": null, "kinetic_energy_and_motion": "C 78%, La 16%; turns C₂ groups"}, {"frequency_cm-1": 302, "symmetry": "Au", "allowed_in": "infrared", "gruneisen_parameter": 1.36, "slope_cm-1_per_GPa": 4.6, "kinetic_energy_and_motion": "O 82%; stretches La–O"}, {"frequency_cm-1": 310, "symmetry": "Bu", "allowed_in": "infrared", "gruneisen_parameter": 1.5, "slope_cm-1_per_GPa": 5.2, "kinetic_energy_and_motion": "O 84%; stretches La–O"}, {"frequency_cm-1": 352, "symmetry": "Bg", "allowed_in": "Raman", "gruneisen_parameter": 0.97, "slope_cm-1_per_GPa": 3.8, "kinetic_energy_and_motion": "O 92%; stretches La–O"}, {"frequency_cm-1": 363, "symmetry": "Ag", "allowed_in": "Raman", "gruneisen_parameter": 1.03, "slope_cm-1_per_GPa": 4.2, "kinetic_energy_and_motion": "O 92%; stretches La–O"}, {"frequency_cm-1": 385, "symmetry": "Ag", "allowed_in": "Raman", "gruneisen_parameter": 0.58, "slope_cm-1_per_GPa": 2.5, "kinetic_energy_and_motion": "O 97%; stretches La–O"}, {"frequency_cm-1": 431, "symmetry": "Bu", "allowed_in": "infrared", "gruneisen_parameter": 0.52, "slope_cm-1_per_GPa": 2.5, "kinetic_energy_and_motion": "O 80%, C 17%; stretches La–O"}, {"frequency_cm-1": 1921, "symmetry": "Ag", "allowed_in": "Raman", "gruneisen_parameter": null, "slope_cm-1_per_GPa": null, "kinetic_energy_and_motion": "C 100%; stretches C–C"}], "bulk_modulus_GPa": 89, "percent_change_of_axes_for_1_percent_of_volume": {"a": 0.14, "b": 0.35, "c": 0.46}}, "ground_state": {"method": "r²SCAN", "program": "dft", "energy_above_hull_meV_per_atom": 34, "magnetic_order": "none"}, "notes_on_the_results": {"notes": ["The lines at 177, 270 and 1921 cm⁻¹ move too unevenly on the two sides to have a single slope. Squeezing and stretching give Grüneisen parameters of 1.86 and −0.35 at 177 cm⁻¹; 3.70 and −1.11 at 270 cm⁻¹; 0.11 and 0.23 at 1921 cm⁻¹. Any other figure for such a line is the mean of the two sides', and counts as no value.", "A separate calculation of its harmonic spectrum, by frozen waves, found no imaginary mode at its own wavevectors."]}, "run_times": {"this_property": ["r²SCAN relaxation in a fixed cell, 9 runs (6 atoms, 405 k-points): from 6 s (1 step) to 12 s (5 steps) on 16 vCPUs (AMD EPYC), summing to 83 s.", "r²SCAN DFPT Γ-point phonons with their ground state, 3 runs (6 atoms, 96 k-points): 11 to 13 s each on 16 vCPUs, summing to 35 s.", "Together these used 31 vCPU-minutes."]}}